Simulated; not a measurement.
{"formula": "La3GaP", "space_group": "C2/m", "property": "altermagnetism and spin splitting", "method": {"name": "r²SCAN+rVV10", "program": "dft", "known_error": "Its classing of a given order agreed with a second analysis for all 137 antiferromagnets in our tests, so it is as sure as the calculated order and structure."}, "notes": ["The remaining notes are on the crystal's structure and ground state.", "r²SCAN+rVV10 can give a metal moments that are too large, or that the real one lacks, and can choose the wrong order."], "caution": "The crystal's structure or ground state is in some doubt; see the notes after the results.", "structure": {"cell": {"a": 15.059, "b": 4.335, "c": 9.495, "beta": 95.07}, "sites": [["La", "4i", 0.0323, 0, 0.3026], ["La", "4i", 0.2322, 0, 0.6594], ["La", "4i", 0.3683, 0, 0.0398], ["Ga", "4i", 0.4137, 0, 0.454], ["P", "4i", 0.1954, 0, 0.1541]], "relaxed_in": "r²SCAN+rVV10", "starting_structure": "a calculated one from the Alexandria database"}, "values": {"is_altermagnet": false, "largest_spin_moment_within_a_sphere_μB": 0.2}, "ground_state": {"method": "r²SCAN+rVV10", "program": "dft", "energy_above_hull_meV_per_atom": 87, "magnetic_order": "antiferromagnetic", "kind_of_order_is_decided_in_this_method": false}, "notes_on_the_results": {"notes": ["In the calculated order, spins are parallel out to 4.10 Å, and opposed in all of the La3–La3 pairs at 4.18 Å and in none of the La1–La3 pairs at 4.29 Å. An element's sites are numbered as they come in the structure. The real crystal's pattern can be another.", "It isn't an altermagnet, since a translation takes one spin's atoms to the other's, which makes the two spins' bands the same at every k-point. None of the orders that were searched is one.", "The remaining notes are on the crystal's structure and ground state.", "The magnetic order is undecided, since the lowest states are too close to rank with confidence."]}}